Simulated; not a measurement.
{"series": "Permittivity and gap: rock-salt MgO with n times 1 Ti for Mg and 2 Li for Mg, in the lowest arrangement found, stress-free", "what_changes": "the share", "about": "These values are gathered from the members' own records, and the series may have further members that aren't given here. A pair of members is compared in the methods that have both. The methods disagree on it if two put it in opposite orders, each by more than any stated margin, and it's otherwise too close to tell if one is within that margin. Signs are counted likewise. A percentage is null where the mean size is within the margin. Agreement between methods doesn't show that they're right.", "quantities": [{"quantity": "1000 over the mean static permittivity", "methods_and_checks": [{"for": ["n = 0"], "about": "DFT in VASP at 0 K, in small ordered cells, from structures that the learned potential PET-MAD proposed. Each functional has its own relaxations. Of the checks against measurements that bear on such cells, r²SCAN+rVV10 passed 2 and missed none, as the members' records say. Measured films of about Mg₁₃Be₃O₁₆ have a permittivity of 18 (Lee and others), nearly twice MgO's, which this method misses: r²SCAN+rVV10 gives about 9.6, against MgO's 9.5."}, {"for": ["n = 1 in 16 formula units, Mg₁₃TiLi₂O₁₆", "n = 2 in 16 formula units, Mg₁₀Ti₂Li₄O₁₆"], "about": "DFT in VASP at 0 K, in small ordered cells, from structures that the learned potential PET-MAD proposed. Each functional has its own relaxations. Of the checks against measurements that bear on such cells, r²SCAN+rVV10 passed 2 and missed 1, as the members' records say. It missed the check of changes with doping and alloying. A doped cell is one arrangement in one shape of cell, either of which can decide the sign of a change. Measured films of about Mg₁₃Be₃O₁₆ have a permittivity of 18 (Lee and others), nearly twice MgO's, which this method misses: r²SCAN+rVV10 gives about 9.6, against MgO's 9.5."}], "members": [{"member": "n = 0", "r²SCAN+rVV10": 105.7, "PBEsol": 99.1, "LDA": 106.3}, {"member": "n = 1 in 16 formula units, Mg₁₃TiLi₂O₁₆", "r²SCAN+rVV10": 78.9, "PBEsol": 73.2, "LDA": 78.8}, {"member": "n = 2 in 16 formula units, Mg₁₀Ti₂Li₄O₁₆", "note": "As the cell repeats, its added Ti and Li atoms form endless sheets of sites under 4 Å apart.", "r²SCAN+rVV10": 69.2, "PBEsol": 63.6, "LDA": 69.0}], "agreement": {"margin": 0.8, "all methods": {"on_each_member's_sign": {"agree": 3, "disagree": 0}, "on_each_pair's_order": {"agree": 3, "disagree": 0}}, "PBEsol against r²SCAN+rVV10": {"on_each_member's_sign": {"agree": 3, "disagree": 0}, "on_each_pair's_order": {"agree": 3, "disagree": 0}, "mean_difference": -5.97, "mean_absolute_difference_as_percent_of_the_mean_size": 7.1, "mean_absolute_difference_in_changes_between_members_as_percent_of_their_mean_size": 2.7}, "LDA against r²SCAN+rVV10": {"on_each_member's_sign": {"agree": 3, "disagree": 0}, "on_each_pair's_order": {"agree": 3, "disagree": 0}, "mean_difference": 0.1, "mean_absolute_difference_as_percent_of_the_mean_size": 0.4, "mean_absolute_difference_in_changes_between_members_as_percent_of_their_mean_size": 2.2}}}, {"quantity": "the permittivity between fields of ±1 MV/cm along the most polarisable axis", "methods_and_checks": [{"for": ["n = 0"], "about": "DFT in VASP at 0 K, in small ordered cells, from structures that the learned potential PET-MAD proposed. Each functional has its own relaxations. For such cells it has no check against measurements."}, {"for": ["n = 1 in 16 formula units, Mg₁₃TiLi₂O₁₆", "n = 2 in 16 formula units, Mg₁₀Ti₂Li₄O₁₆"], "about": "DFT in VASP at 0 K, in small ordered cells, from structures that the learned potential PET-MAD proposed. Each functional has its own relaxations. For such cells it has no check against measurements. A doped cell is one arrangement in one shape of cell, either of which can decide the sign of a change."}], "members": [{"member": "n = 0", "r²SCAN+rVV10": 9.47, "PBEsol": 10.1, "LDA": 9.4}, {"member": "n = 1 in 16 formula units, Mg₁₃TiLi₂O₁₆", "r²SCAN+rVV10": 12.7, "PBEsol": 13.7, "LDA": 12.8}, {"member": "n = 2 in 16 formula units, Mg₁₀Ti₂Li₄O₁₆", "note": "As the cell repeats, its added Ti and Li atoms form endless sheets of sites under 4 Å apart.", "r²SCAN+rVV10": 15.1, "PBEsol": 16.5, "LDA": 15.3}], "agreement": {"margin": 0.5, "all methods": {"on_each_member's_sign": {"agree": 3, "disagree": 0}, "on_each_pair's_order": {"agree": 3, "disagree": 0}}, "PBEsol against r²SCAN+rVV10": {"on_each_member's_sign": {"agree": 3, "disagree": 0}, "on_each_pair's_order": {"agree": 3, "disagree": 0}, "mean_difference": 1.01, "mean_absolute_difference_as_percent_of_the_mean_size": 8.1, "mean_absolute_difference_in_changes_between_members_as_percent_of_their_mean_size": 13.7}, "LDA against r²SCAN+rVV10": {"on_each_member's_sign": {"agree": 3, "disagree": 0}, "on_each_pair's_order": {"agree": 3, "disagree": 0}, "mean_difference": 0.0767, "mean_absolute_difference_as_percent_of_the_mean_size": 1.0, "mean_absolute_difference_in_changes_between_members_as_percent_of_their_mean_size": 4.8}}}, {"quantity": "the gap, in eV", "methods_and_checks": [{"for": ["n = 0"], "about": "DFT in VASP at 0 K, in small ordered cells, from structures that the learned potential PET-MAD proposed. Each functional has its own relaxations, but for the hybrids and any G₀W₀, which are on the r²SCAN+rVV10 structures. Of the checks against measurements that bear on such cells, HSE06 passed 1 and missed none, as the members' records say."}, {"for": ["n = 1 in 16 formula units, Mg₁₃TiLi₂O₁₆", "n = 2 in 16 formula units, Mg₁₀Ti₂Li₄O₁₆"], "about": "DFT in VASP at 0 K, in small ordered cells, from structures that the learned potential PET-MAD proposed. Each functional has its own relaxations, but for the hybrids and any G₀W₀, which are on the r²SCAN+rVV10 structures. Of the checks against measurements that bear on such cells, HSE06 passed 1 and missed none, as the members' records say. A doped cell is one arrangement in one shape of cell, either of which can decide the sign of a change."}], "members": [{"member": "n = 0", "r²SCAN+rVV10": 5.75, "PBEsol": 4.65, "LDA": 5.04, "HSE06": 6.66, "dielectric-dependent hybrid": 8.11, "G₀W₀": 7.8}, {"member": "n = 1 in 16 formula units, Mg₁₃TiLi₂O₁₆", "r²SCAN+rVV10": 3.52, "PBEsol": 3.14, "LDA": 3.13, "HSE06": 4.88, "dielectric-dependent hybrid": 6.05}, {"member": "n = 2 in 16 formula units, Mg₁₀Ti₂Li₄O₁₆", "note": "As the cell repeats, its added Ti and Li atoms form endless sheets of sites under 4 Å apart.", "r²SCAN+rVV10": 3.62, "PBEsol": 3.26, "LDA": 3.25, "HSE06": 4.94, "dielectric-dependent hybrid": 5.91}], "agreement": {"margin": 0.02, "all methods": {"on_each_member's_sign": {"agree": 3, "disagree": 0}, "on_each_pair's_order": {"agree": 2, "disagree": 1}}, "PBEsol against r²SCAN+rVV10": {"on_each_member's_sign": {"agree": 3, "disagree": 0}, "on_each_pair's_order": {"agree": 3, "disagree": 0}, "mean_difference": -0.613, "mean_absolute_difference_as_percent_of_the_mean_size": 14.3, "mean_absolute_difference_in_changes_between_members_as_percent_of_their_mean_size": 33.2}, "LDA against r²SCAN+rVV10": {"on_each_member's_sign": {"agree": 3, "disagree": 0}, "on_each_pair's_order": {"agree": 3, "disagree": 0}, "mean_difference": -0.49, "mean_absolute_difference_as_percent_of_the_mean_size": 11.4, "mean_absolute_difference_in_changes_between_members_as_percent_of_their_mean_size": 15.2}, "HSE06 against r²SCAN+rVV10": {"on_each_member's_sign": {"agree": 3, "disagree": 0}, "on_each_pair's_order": {"agree": 3, "disagree": 0}, "mean_difference": 1.2, "mean_absolute_difference_as_percent_of_the_mean_size": 27.9, "mean_absolute_difference_in_changes_between_members_as_percent_of_their_mean_size": 20.2}, "dielectric-dependent hybrid against r²SCAN+rVV10": {"on_each_member's_sign": {"agree": 3, "disagree": 0}, "on_each_pair's_order": {"agree": 2, "disagree": 1}, "mean_difference": 2.39, "mean_absolute_difference_as_percent_of_the_mean_size": 55.7, "mean_absolute_difference_in_changes_between_members_as_percent_of_their_mean_size": 10.8}}}]}